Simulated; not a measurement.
{"formula": "Ca3Cu4Ge4", "space_group": "Immm", "property": "electric field gradients and quadrupole couplings", "method": {"name": "r²SCAN", "program": "dft", "known_error": "In our tests on 74 crystals, 83 quadrupole couplings of various elements lay typically 10% from the measured ones, and within 25% four times in five, though small ones can be far off."}, "notes": ["The gradients are for atoms at rest. Vzz is the tensor's principal value of largest size. A coupling is the size of eQVzz/h, for the isotope's tabulated quadrupole moment Q (Stone, IAEA, INDC(NDS)-0833, 2021). A site's number counts its element's sites in the structure's order."], "caution": "Some of these results are doubtful; see the notes after them.", "values": {"sites": {"Ca1": {"Vzz_1e21_V_per_m2": -0.62, "asymmetry": 0.04, "isotope": "43Ca", "quadrupole_coupling_size_MHz": 0.617, "highest_NQR_line_MHz": 0.132}, "Ca2": {"Vzz_1e21_V_per_m2": -0.48, "asymmetry": 0.11, "isotope": "43Ca", "quadrupole_coupling_size_MHz": 0.472, "highest_NQR_line_MHz": 0.101}, "Cu1": {"Vzz_1e21_V_per_m2": 0.49, "asymmetry": 0.45, "Vzz_axis": "along c", "isotope": "63Cu", "quadrupole_coupling_size_MHz": 2.6, "highest_NQR_line_MHz": 1.34}, "Cu2": {"Vzz_1e21_V_per_m2": 6.19, "asymmetry": 0.2, "Vzz_axis": "along b", "isotope": "63Cu", "quadrupole_coupling_size_MHz": 32.9, "highest_NQR_line_MHz": 16.6}, "Ge1": {"Vzz_1e21_V_per_m2": -6.37, "asymmetry": 0.48, "isotope": "73Ge", "quadrupole_coupling_size_MHz": 30.2, "highest_NQR_line_MHz": 4.94}, "Ge2": {"Vzz_1e21_V_per_m2": null}}}, "structure": {"cell": {"a": 4.163, "b": 4.166, "c": 24.128}, "sites": [["Ca", "2a", 0, 0, 0], ["Ca", "4j", 0.5, 0, 0.1506], ["Cu", "4i", 0, 0, 0.2498], ["Cu", "4j", 0.5, 0, 0.4026], ["Ge", "4i", 0, 0, 0.4489], ["Ge", "4j", 0.5, 0, 0.3038]], "relaxed_in": "r²SCAN", "starting_structure": "a calculated one from the Alexandria database"}, "ground_state": {"method": "r²SCAN", "program": "dft", "energy_above_hull_meV_per_atom": 7, "magnetic_order": "none"}, "notes_on_the_results": {"notes": ["In 10²¹ V/m², Vzz comes out as −0.32 (asymmetry 0.90) at Ge2. That isn't given as a value, since it changes much with the k-points.", "At Cu1, a coarser mesh of k-points changes the gradient by 14%.", "By Löwdin's projections, Cu1's d orbitals hold 9.70 electrons, and dxy + dx²−y² − (dxz + dyz)/2 − dz² is 0.00, with z along the axis of Vzz; Cu2's d orbitals hold 9.72 electrons, and dxy + dx²−y² − (dxz + dyz)/2 − dz² is −0.07, with z along the axis of Vzz. These counts move charge from anions to cations, so they compare only between sites with like neighbours, and to about 0.03 electron. A positive imbalance makes Vzz more positive, but uneven p orbitals, which aren't counted, often outweigh it.", "At Ca1, Ca2 and Ge1, a coarser mesh of k-points may change the gradient by up to a quarter, or by 0.04 × 10²¹ V/m² where it is small.", "Where the asymmetry is near 1, Vzz's sign and axis say little."]}, "run_times": {"this_property": ["r²SCAN single point with electric field gradients (11 atoms, 945 k-points): 21 s on 16 vCPUs (AMD EPYC).", "r²SCAN single point with electric field gradients (11 atoms, 400 k-points): 34 s on 4 vCPUs (AMD EPYC).", "r²SCAN single point (11 atoms, 400 k-points): 51 s on 4 vCPUs (AMD EPYC).", "Together these used 11 vCPU-minutes."]}}